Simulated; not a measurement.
{"formula": "TmMnO3", "space_group": "P6_3cm", "property": "band gap", "method": {"name": "HSE06, without phonons or spin–orbit coupling", "program": "our DFT code", "known_error": "In our tests on 44 magnetic insulators of 3d metals, HSE06 missed the measured gap, mostly an edge of absorption, by 0.7 eV on average, and was usually too wide."}, "notes": ["Real 4f levels can lie within the gap, and absorb light below it.", "Excitations within a partly filled d shell can absorb light far below this gap.", "The remaining notes are on the crystal's structure and ground state.", "Tm is calculated as trivalent, with its 4f electrons held in the core, so their moment and levels are left out. Its PAW file is pslibrary's, regenerated with an added f projector that was set by agreement with VASP.", "Tm's empty 4f level may really lie below the conduction band, and narrow the gap.", "r²SCAN+U can choose the wrong magnetic order, or give one to a crystal that really has none."], "caution": "The crystal's structure or ground state is in some doubt; see the notes after the results.", "structure": {"cell": {"a": 6.046, "c": 11.359}, "sites": [["Tm", "2a", 0, 0, 0], ["Tm", "4b", "1/3", "2/3", 0.0454], ["Mn", "6c", 0.3335, 0, 0.2758], ["O", "2a", 0, 0, 0.3014], ["O", "4b", "1/3", "2/3", 0.254], ["O", "6c", 0.3048, 0, 0.1111], ["O", "6c", 0.3614, 0, 0.4401]], "relaxed_in": "r²SCAN+U (U = 1.7 eV on Mn)", "starting_structure": "a calculated one from the Materials Project"}, "values": {"band_gap_eV": 2.66, "gap_type": "direct", "valence_top_at": "Γ", "conduction_bottom_at": "Γ", "least_direct_gap_eV": 2.66, "sizes_of_the_largest_moments_within_atomic_spheres_μB": {"Mn": 3.26}}, "measured": ["Measured: ordered moment 3.8 μB (hexagonal YMnO3 type, for Mn, approximate, neutron diffraction).", "Measured: ordered moment 3.8 μB (hexagonal, for Mn, 4.2 K)."], "ground_state": {"method": "r²SCAN+U", "program": "our DFT code", "energy_above_hull_meV_per_atom": 0, "band_gap_eV": 1.34, "magnetic_order_without_4f_moments": "ferrimagnetic", "kind_of_order_is_decided_in_this_method": false}, "notes_on_the_results": {"notes": ["Both edges belong to the majority spin.", "The remaining notes are on the crystal's structure and ground state.", "The magnetic order is undecided, since the lowest states are too close to rank with confidence.", "The gap depends on the order: in r²SCAN+U and on the same k-points, another state, with opposed spins and no net moment, has a gap that is 0.05 eV wider."]}, "run_times": {"this_property": ["Our DFT code, HSE06 single point with band energies (30 atoms, 24 k-points, bands at 3 k-points, spin-polarised): 9.0 min on 16 vCPUs (AMD EPYC)."]}}